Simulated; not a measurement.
{"formula": "Rb3Mn2Br7", "space_group": "I4/mmm", "property": "orbital make-up of the electronic states", "method": {"name": "r²SCAN+U+rVV10 (U = 1.7 eV on Mn), with Löwdin's projections of the states", "program": "our DFT code", "known_error": "In our tests on eleven compounds of Cr to Ni, VASP's U, which acts on other orbitals than our DFT code's, gave the d states 1 to 9 points more of the valence edge, in one made the lowest empty state another band's, and moved the d states' centre up by up to 0.4 eV and the anion's p down by up to 0.6 in the five where those were compared, while another choice of orbitals often changes a share by 10 to 60% of itself."}, "notes": ["Our DFT code projects the states on free atoms' orbitals, made orthogonal by Löwdin's method, and our own script averages over energy, so counts and shares are approximate.", "A shell's centre is the mean energy of the middle 80% of its filled states, over all its element's atoms, and its marks are the means around their 10% and 90% points. Its count includes its share of the bonds, so a formally empty shell has one too.", "Energies are from the valence-band top, and states are counted down to −12 eV, or −17 for Rb 4p and Br 4p. A shell may have gaps between its marks, so its centre is a mean and needn't be a level. Weight in a distant band can pull a mark far out, and the centre too.", "The U lowers the filled states of the shell that it acts on and raises the empty ones, so these figures depend on its size.", "The shares of the highest filled and the lowest empty state are means over any states that are degenerate with them. Those within 0.3 eV can differ, since a flatter band nearby can outweigh that state.", "These states are calculated without spin–orbit coupling, which would split Br 4p and Rb 4p.", "The remaining notes are on the crystal's structure and ground state.", "In our tests on five chlorides and bromides, the gap in r²SCAN with a U was up to 1.5 eV too narrow.", "r²SCAN+U+rVV10 can choose the wrong magnetic order, or give one to a crystal that really has none."], "caution": "Some of these results are doubtful; see the notes after them.", "values": {"filled_shells": {"Rb 4p": {"electrons_per_atom": 6.0, "centre_eV": -9.46, "lower_mark_eV": -9.5, "upper_mark_eV": -9.4}, "Mn 3d": {"electrons_per_atom": 5.2, "centre_eV": -2.98, "lower_mark_eV": -3.9, "upper_mark_eV": -0.8}, "Br 4p": {"electrons_per_atom": 5.7, "centre_eV": -1.48, "lower_mark_eV": -3.4, "upper_mark_eV": -0.4}}, "shares_within_0.3_eV_of_the_valence_band_top_percent": {"Br 4p": 84, "Mn 3d": 14, "the rest": 2}, "shares_within_0.3_eV_of_the_conduction_band_bottom_percent": {"Mn 3d": 45, "Br 4p": 5, "the rest": 49}, "shares_of_the_highest_filled_state_percent": {"Br 4p": 78, "Mn 3d": 21, "the rest": 2}, "shares_of_the_lowest_empty_state_percent": {"Br 4p": 5, "Mn 3d": 3, "the rest": 92}}, "structure": {"cell": {"a": 5.323, "c": 27.362}, "sites": [["Rb", "2a", 0, 0, 0], ["Rb", "4e", 0, 0, 0.1803], ["Mn", "4e", 0, 0, 0.4001], ["Br", "2b", 0, 0, 0.5], ["Br", "4e", 0, 0, 0.3039], ["Br", "8g", 0, 0.5, 0.0949]], "relaxed_in": "r²SCAN+U+rVV10 (U = 1.7 eV on Mn)", "starting_structure": "a calculated one from the Materials Project"}, "ground_state": {"method": "r²SCAN+U+rVV10", "program": "our DFT code", "energy_above_hull_meV_per_atom": 11, "magnetic_order": "antiferromagnetic"}, "notes_on_the_results": {"notes": ["The highest energy at which Rb 4p holds most of the states is −9.35 eV, and the next band begins 4.60 eV above that.", "The rest of the states lies in shells that aren't named, such as most elements' outer s, or in no orbital, as between the atoms. At the conduction-band bottom it is so large that the named shells are a poor description. Most metals' empty p shells aren't projected on, so their neighbours' counts and shares take in part of that weight."]}, "run_times": {"this_property": ["Our DFT code, r²SCAN+U+rVV10 single point with density of states (24 atoms, 4×4×4 k-mesh, 8×8×8 k-mesh for the density of states, spin-polarised): 5.0 min on 16 vCPUs (AMD EPYC)."]}}